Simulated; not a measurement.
{"formula": "In2Te3", "space_group": "Imm2", "property": "relaxed structure and ground state", "method": {"name": "rVV10", "program": "VASP 6.6.1", "in_general": "The crystal is relaxed with density functional theory in VASP, a plane-wave PAW code, using rVV10, a nonlocal van der Waals functional, with spin. DFT starts from a learned potential's guess (PET-MAD or PET-OMat) where that lies near the starting structure, and from the starting structure too where the guess goes far. A few collinear magnetic orders are tried wherever a moment survives, and the relaxation keeps the starting symmetry unless such an order lowers it. All this is at 0 K, for perfectly ordered crystals, without zero-point energy, spin–orbit coupling or a Hubbard U. VASP gives the energies, forces and stresses, and our own optimiser moves the atoms and the cell, with the stress corrected for the finite cutoff.", "caveats": ["The real crystal is zinc blende with a third of its In sites empty, at random or in a large superstructure. This is a small ordered model of it, in Imm2."]}, "structure": {"cell": {"a": 4.458, "b": 13.35, "c": 6.286}, "sites": [["In", "4d", 0, 0.1601, 0], ["Te", "2a", 0, 0, 0.2877], ["Te", "4d", 0, 0.3543, 0.2026]], "relaxed_in": "rVV10", "starting_structure": "a calculated one from the Materials Project", "before_relaxation": {"space_group": "Imm2", "cell": {"a": 4.474, "b": 13.414, "c": 6.449}, "sites": [["In", "4d", 0, 0.1613, 0], ["Te", "2a", 0, 0, 0.2669], ["Te", "4d", 0, 0.3476, 0.2166]]}}, "values": {"volume_Å3_per_atom": 37.41, "density_g_per_cm3": 5.44, "formation_energy_eV_per_atom": -0.265, "band_gap_eV": 0.0, "magnetic_order": "none"}, "notes_on_the_results": {"notes": ["Relaxed In₂Te₃: space group Imm2, 5 atoms in the primitive cell, 37.41 Å³ per atom, 5.44 g/cm³", "Neighbours: In has 4 Te (1 at 2.80, 1 at 2.89 and 2 at 2.92 Å) [InTe₄ tetrahedron, angles 100 to 114°]. Te1 has 2 In at 2.80 Å (100° apart). Te2 has 3 In (1 at 2.89 and 2 at 2.92 Å).", "Formation energy: −0.265 eV per atom, from fcc In (space group Fm-3m, not its usual form) and trigonal Te (space group P3_121).", "Magnetism: no moments survive from a start with parallel spins.", "Band gap (rVV10): none, as the valence and conduction bands overlap, by at least 0.03 eV. The density of states at the Fermi level, averaged over about 0.1 eV, is under 0.02 per eV per atom."]}, "run_times": {"this_calculation": ["The learned potential PET-MAD, first guess at the structure, which DFT may not use (5 atoms): 16 s on 4 vCPUs (AMD EPYC).", "VASP, rVV10 single point (5 atoms, 24 k-points, spin-polarised, light settings): 36 s on 16 vCPUs (AMD EPYC).", "The learned potential PET-OMat, finite-difference Hessian to precondition DFT's relaxation, 2 runs (5 atoms): 12 to 14 s each on 4 vCPUs (AMD EPYC).", "VASP, rVV10 relaxation, 2 runs (5 atoms): 2.6 min (243 k-points, 3 steps) and 2.7 min (120 k-points, 5 steps) on 16 vCPUs.", "VASP, rVV10 single point with band energies (5 atoms, 243 k-points, bands at 474 k-points): 3.4 min on 16 vCPUs (AMD EPYC).", "Together these used 2.5 vCPU-hours."]}}